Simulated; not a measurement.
{"formula": "Sr2Zr2Sb2OF2", "space_group": "I4/mmm", "property": "orbital make-up of the electronic states", "method": {"name": "r²SCAN, with Löwdin's projections of the states", "program": "our DFT code", "known_error": "In our tests on 61 crystals, our DFT code and VASP agreed within 0.05 eV on a centre and 1 point on a share nine times in ten, but another choice of orbitals often changes a share by 10 to 60% of itself, and typically moves a centre by 0.1 eV, or by 0.3 for an early metal's d and 0.7 for a metal's p."}, "notes": ["Our DFT code projects the states on free atoms' orbitals, made orthogonal by Löwdin's method, and our own script averages over energy, so counts and shares are approximate.", "A shell's centre is the mean energy of the middle 80% of its filled states, over all its element's atoms, and its marks are the means around their 10% and 90% points. Its count includes its share of the bonds, so a formally empty shell has one too.", "What a shell has below the lowest energy that is counted, as in the 2s bands of N, O and F, is left out, so its count can be short.", "Energies are from the Fermi level, and states are counted down to −12 eV, or −17 for Sb 5s. A shell may have gaps between its marks, so its centre is a mean and needn't be a level. Weight in a distant band can pull a mark far out, and the centre too.", "Densities of states are of both spins, and are converged to about 5%, except beside narrow peaks and in dips. Those at the Fermi level are averaged over about 0.1 eV, so beside a steep edge they take in its tail.", "The rest of the states lies in shells that aren't named, such as most elements' outer s, or in no orbital, as between the atoms. Most metals' empty p shells aren't projected on, so their neighbours' counts and shares take in part of that weight.", "The empty d shell of Sr is projected on for the shares, and not for the counts.", "The d shell of Sr is wide enough to take in part of the neighbours' states, so its weight at the Fermi level can be too high.", "These states are calculated without spin–orbit coupling, which would split Sb 5p.", "The remaining notes are on the crystal's structure and ground state.", "Without a U, r²SCAN can turn an insulating oxide or halide with moments into a metal."], "caution": "The crystal's structure or ground state is in some doubt; see the notes after the results.", "values": {"filled_shells": {"Zr 4d": {"electrons_per_atom": 2.8, "centre_eV": -2.89, "lower_mark_eV": -7.5, "upper_mark_eV": -0.2}, "Sb 5s": {"electrons_per_atom": 1.7, "centre_eV": -9.43, "lower_mark_eV": -9.9, "upper_mark_eV": -7.0}, "Sb 5p": {"electrons_per_atom": 4.2, "centre_eV": -2.47, "lower_mark_eV": -3.8, "upper_mark_eV": -1.2}, "O 2p": {"electrons_per_atom": 4.9, "centre_eV": -6.11, "lower_mark_eV": -7.3, "upper_mark_eV": -4.8}, "F 2p": {"electrons_per_atom": 5.8, "centre_eV": -6.68, "lower_mark_eV": -7.1, "upper_mark_eV": -6.3}}, "states_at_the_fermi_level_per_eV_per_atom": 0.11, "mean_states_per_eV_per_atom_in_ranges_from_the_fermi_level": {"−1.5 to 0 eV": 0.24, "−0.3 to 0 eV": 0.39, "0 to 0.3 eV": 0.14, "0 to 1.5 eV": 0.29}, "shares_at_the_fermi_level_percent": {"Zr 4d": 75, "Sb 5p": 13, "Sr 4d": 5, "O 2p": 3, "F 2p": 1, "the rest": 4}, "states_at_the_fermi_level_per_eV_per_atom_of_its_element": {"Sr 4d": 0.023, "Zr 4d": 0.39, "Sb 5s": 0.001, "Sb 5p": 0.065, "O 2p": 0.028, "F 2p": 0.003}}, "structure": {"cell": {"a": 4.353, "c": 20.488}, "sites": [["Sr", "4e", 0, 0, 0.188], ["Zr", "4c", 0, 0.5, 0], ["Sb", "4e", 0, 0, 0.3973], ["O", "2a", 0, 0, 0], ["F", "4d", 0, 0.5, 0.25]], "relaxed_in": "r²SCAN", "starting_structure": "a calculated one from the Open Quantum Materials Database"}, "ground_state": {"method": "r²SCAN", "program": "our DFT code", "energy_above_hull_meV_per_atom": 6, "magnetic_order": "antiferromagnetic"}, "notes_on_the_results": {"notes": ["Within 1.5 eV of the Fermi level the density of states, per eV and atom and averaged over about 0.1 eV, is highest (0.63) at the upper end of that range. Within 1.5 eV of the Fermi level it is lowest (0.088) at +0.10 eV.", "The remaining notes are on the crystal's structure and ground state.", "Only some starts reach its moments, and DFT often gives such a metal moments that the real one lacks, so this one's may not be real.", "In its magnetic order, a distortion strains the crystal by up to 0.4%, which is averaged out in the structure that is given."]}, "run_times": {"this_property": ["Our DFT code, r²SCAN single point with density of states, 2 runs (18 atoms, 320 k-points, 1,800-point k-mesh for the density of states, spin-polarised): 3.0 to 3.1 min each on 16 vCPUs (AMD EPYC).", "Of these, the runs added for the analysis of the shells (methods run: r²SCAN) used 49 vCPU-minutes.", "Of these, the runs added for the analysis of the Fermi level (methods run: r²SCAN) used 50 vCPU-minutes.", "A calculation may also rest on runs that weren't added for it."]}}